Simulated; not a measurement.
{"formula": "SrCaMnGaO5", "space_group": "C2", "property": "magnetocrystalline anisotropy and orbital moments", "method": {"name": "r²SCAN with spin–orbit coupling, in the projected form, by second variation, without the spins' canting", "program": "dft", "known_error": "Our tests hardly cover such a crystal, and so don't give its error. r²SCAN has no unique form for spins that can tilt. On 60 random magnets with small cells, in the DFT code but with older PAW data and coarser k-meshes, the spin–orbit part in its multicollinear form, which we trust less, differed from the projected form's by a median of 21%, and had the other sign for 6."}, "notes": ["None of the insulators with first-row d³ or high-spin d⁵ ions that we set against measurement had a measured anisotropy over 0.3 meV per magnetic atom. Where the calculated one was larger, PBE and r²SCAN have differed by as much as a factor of two or three.", "The anisotropy is for 0 K, and includes the dipolar energy. We haven't tested the orbital moments against measurements.", "The remaining notes are on the crystal's structure and ground state.", "In our tests on oxides, the gap in r²SCAN with a U missed measured ones by 0.5 eV on average, and was about as often too wide as too narrow.", "r²SCAN+U can choose the wrong magnetic order, or give one to a crystal that really has none."], "caution": "Some of these results are doubtful; see the notes after them.", "values": {"anisotropy_constant_MJ_per_m3": 0.99, "anisotropy_energy_meV_per_magnetic_atom": 0.71, "easy_axis": "[101]", "direction_is_clear_of_the_known_error": null, "orbital_moments_μB": {"spins along [101]": {"Mn1": -0.021, "Mn2": -0.021}, "spins along c": {"Mn1": -0.002, "Mn2": -0.002}}}, "structure": {"cell": {"a": 16.668, "b": 5.318, "c": 5.486, "beta": 108.98}, "sites": [["Sr", "4c", 0.1153, 0, 0.0989], ["Ca", "4c", 0.1075, 0.5091, 0.6303], ["Mn", "2a", 0, 0.497, 0], ["Mn", "2b", 0, 0.9973, 0.5], ["Ga", "4c", 0.2498, 0.0369, 0.6825], ["O", "4c", 0.0076, 0.2517, 0.2631], ["O", "4c", 0.0076, 0.7443, 0.258], ["O", "4c", 0.1441, 0.9514, 0.6841], ["O", "4c", 0.1464, 0.4844, 0.076], ["O", "4c", 0.2398, 0.3871, 0.6173]], "relaxed_in": "r²SCAN+U (U = 1.7 eV on Mn)", "starting_structure": "a calculated one from the Materials Project"}, "ground_state": {"method": "r²SCAN+U", "program": "dft", "energy_above_hull_meV_per_atom": 0, "magnetic_order": "ferrimagnetic"}, "notes_on_the_results": {"notes": ["In the calculated order, spins are opposed in all of the Mn1–Mn2 pairs at 3.82 Å and in none of the Mn1–Mn1 pairs at 5.32 Å. An element's sites are numbered as they come in the structure. The real crystal's pattern can be another.", "These values may be far off, even in sign, since it is an insulator whose Mn has 4 of one spin's d orbitals, and none of the other's, over 80% full.", "Spin–orbit coupling is added to the collinear state by second variation. In r²SCAN the spin moments within atomic spheres are Mn1 3.15, Mn2 −3.16, O3 −0.04, O4 0.04 μB. This calculation leaves out the U, so its moments and gap differ from the ground state's. Without spin–orbit coupling, and on a rough k-mesh, the gap is about 1.0 eV.", "The easiest direction comes out as [101]. Spins along c cost 0.71 meV per magnetic atom more, and along b, the hardest, 0.71. The barrier between the first two is K = 0.99 MJ/m³.", "In meV per magnetic atom, the energy along c less that along [101] is made of +0.68 from spin–orbit coupling in second variation and +0.03 from the dipolar fields between the atoms (without a sample's shape). Half the change in each element's spin–orbit energy is Sr +0.00, Ca +0.00, Mn +0.70, Ga +0.00, O −0.02. That splits what two elements cause together equally between them, and would add up to the first part if second order were exact.", "Orbital moments are means over a site's atoms, projected on orthogonalised (Löwdin) atomic orbitals, in second variation, and positive where parallel to the atom's spin.", "The dipolar part is summed over the spin density of the run without spin–orbit coupling. It leaves out each atom's field on itself, taking an atom to be all the points that lie nearest to it. With touching spheres as the atoms, it would be +0.05 meV per magnetic atom, in place of +0.03.", "In its projected form, r²SCAN sees the spin density only along the direction that is being tested, so a tilt of the spins away from that direction has no exchange field. Symmetry lets the spins cant when they lie along some of these directions. The projected form leaves out the energy of that canting, which can exceed the whole anisotropy, and reverse its sign. Second variation in the multicollinear form, which includes canting but can also give an ion a false anisotropy, above all one of spin ½, would make the whole energy along c less that along [101] +0.70 meV per magnetic atom, in place of +0.71.", "The finest k-mesh has 512 points, with a smearing of 0.05 eV. The directions are compared by their free energies at that smearing. The PAW data and the cutoff, of 594 eV, are the defaults of the DFT code.", "The remaining notes are on the crystal's structure and ground state.", "Its opposed Mn moments are equal, as in an antiferromagnet, and it counts as ferrimagnetic only because no symmetry relates their sites.", "Against the structure on which the magnetic orders were first compared, the lowest one's relaxation strains the crystal by up to 2.4% and shifts atoms by up to 0.05 Å."]}, "run_times": {"this_property": ["r²SCAN single point, 2 runs (18 atoms, spin-polarised): 41 s (60 k-points) and 42 s (64 k-points) on 4 vCPUs (Intel Xeon).", "NumPy and SciPy, dipolar sum over the spin density: 14 s on 4 vCPUs (Intel Xeon).", "r²SCAN single point with force-theorem magnetic anisotropy, continued from the converged state, 3 runs (18 atoms, 64 k-points, spin-polarised): from 1.9 min to 8.1 min (512-point k-mesh for the non-self-consistent bands) on 4 vCPUs (Intel Xeon), summing to 17 min.", "Together these used 75 vCPU-minutes."]}}